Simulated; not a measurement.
{"step": "RuCl3* → RuCl2* + Cl*", "face": "CsCl-type RuSi(110)", "about": "Part of a network of reactions for the thermal atomic layer deposition of RuSi on itself. The slab was cut from the crystal at rev-vdW-DF2's lattice (a = 2.931 Å), and is 6.3 Å thick, with its lowest 50% of atoms held and Ru and Si outermost. In rev-vdW-DF2 it had the lowest surface energy of 8 endings of 5 low-index faces that aren't polar, each in its smallest cell, at chemical potentials midway between those of the film's equilibria with its two neighbouring solids. In rev-vdW-DF2's tests of this slab with Cl, CO and an adatom, a finer k-mesh than the energies' moved an energy of adsorption by up to 0.03 eV (1.5%), a wider cell (where the site was the same) by 0.02 eV (1.1%), and more held layers by 0.04 eV (2.2%), where the percentages are of those energies' mean size. The film is taken to be this form of the crystal, though it may grow in another, or be amorphous.", "method": "Plane-wave PAW DFT in our DFT code. rev-vdW-DF2 made the structures and vibrations, from starts that learned potentials proposed, and r²SCAN+rVV10, optB88-vdW and RPBE are single points on those structures. optB88-vdW is close kin to rev-vdW-DF2, so their agreement shows little, and RPBE has no dispersion, so it binds large fragments too weakly. A star marks what is adsorbed. Each fragment is alone in its cell on a clean face, where a film that grows is crowded and rough. Energies are electronic, with no zero-point energy unless they say so. The slab is Ru32Si32, with its lowest 32 atoms held, in a cell of 0.97 nm² by 22.5 Å, with a dipole correction. Its k-mesh is 2×2 shifted for structures and 3×3 for energies, which are extrapolated from a Gaussian smearing of 0.2 eV. Each energy had a search for lower electronic states. rev-vdW-DF2's also tested for a magnet, and the other methods have spin only where it found one. Wavenumbers are with the slab held still, so by the reduced mass the stretch of a bond to one of its atoms is too low, by up to about half where that atom is much the lighter. Reactants and products are each at their lowest found, and apart, from runs that aren't among those timed here. Atoms count as bonded within 1.22 times the sum of their covalent radii plus 0.1 Å, and hollows of different stacking aren't told apart.", "search": "The learned potential PET-MAD began 18 scans and 40 guesses with the bonds half made, and refined the lowest, which it also tried at 24 other places. Another learned potential climbed from 32 copies of the lowest tops. DFT tried 4 of the lowest paths, and a lower one may exist. Moves between sites and conformers are taken to be faster than the step. One calculator jumped between all these structures, which is the likely cause of any warning on its trajectory's energy.", "known_errors": ["Against 15 barriers of small molecules on Ru, Rh, Ir and NiAl, derived from measurements (three are those of functionals that match molecular beams, one of them RPBE), the mean absolute error was 0.41 eV (46% of the mean size) in rev-vdW-DF2, 0.50 (55%) in r²SCAN+rVV10, 0.35 (39%) in optB88-vdW and 0.16 (18%) in RPBE. On average rev-vdW-DF2 put the 7 from the gas 0.56 eV (77%) too low, the 5 splittings on the surface 0.29 eV (31%) too low and the 3 recombinations 0.28 eV (22%) too high. In rev-vdW-DF2, 29 differences between them of over 0.2 eV (0.87 on average) were 58% off, and 86% had the right sign. So rev-vdW-DF2 missed our pass mark (0.2 eV and 25%, with differences under 50% off and 85% right in sign). RPBE met it. Trends between faces are barely tested. No measured case had a halogen, a precursor or a large ligand, or was on Mo or a silicide.", "In all 26 whole reactions that were checked against tabulated enthalpies (of metal halides, carbonyls and RuO₄), all four methods put the way from the gaseous precursor to the film too far uphill, by a mean 1.6 to 1.9 eV a molecule (47% to 57% of the mean size). Their spread doesn't show this error, and how it's shared among the steps is unknown.", "A random 162 steps were searched again on PET-MAD alone, about three times as hard and from another seed. In rev-vdW-DF2 its top was over 0.1 eV lower (about 14% of a typical barrier) in 24, and that much higher in 11. Only 10 of the lower ones were converged saddles that lead to the products, and those were at most 0.5 eV lower.", "As a test of the program alone, VASP made r²SCAN+rVV10 single points on the same structures for 1099 steps of smaller fragments without spin. Its barriers differed from our DFT code's by a mean 0.004 eV (0.6% of their mean size), and by at most 0.03."], "outcome": "The top is a saddle that was converged on DFT's forces, with a negative curvature along its mode. DFT relaxations from its two sides gave the structures before and after it. Those could stop at 0.05 eV/Å, so either may be a shelf and no true minimum.", "top_above_the_reactants_eV": {"rev-vdW-DF2": 0.35, "r²SCAN+rVV10": 0.35, "optB88-vdW": 0.35, "RPBE": 0.51, "range": "0.16 eV, 41% of their mean size (0.00 eV without RPBE)"}, "reaction_energy_eV": {"rev-vdW-DF2": -0.17, "r²SCAN+rVV10": -0.21, "optB88-vdW": -0.13, "RPBE": -0.06, "range": "0.15 eV, 105% of their mean size (0.08 eV without RPBE)", "signs": "agree"}, "rates": {"about": "By transition-state theory, at kT/h over the highest in free energy of the top and the two sides, with no tunnelling, diffusion or count of equivalent paths. Where two fragments meet, a constant is per site, and is to be multiplied by both coverages. The adsorbate's atoms vibrate harmonically on a rigid slab, with imaginary modes and those under 50 cm⁻¹ raised to that, which understates the entropy of what is loosely bound.", "°C": [200, 300, 400], "forward": {"rev-vdW-DF2_zero_point_change_to_the_top_eV": -0.03, "rev-vdW-DF2_prefactor_over_the_top_at_300_°C_per_s": "9.2e+12", "log10_rate_constant_per_s": {"rev-vdW-DF2": [9.5, 10.2, 10.6], "r²SCAN+rVV10": [9.5, 10.1, 10.6], "optB88-vdW": [9.5, 10.1, 10.6], "RPBE": [7.8, 8.7, 9.4], "range": [1.7, 1.5, 1.2], "range_without_RPBE": [0.0, 0.1, 0.0]}}, "backward": {"rev-vdW-DF2_zero_point_change_to_the_top_eV": -0.01, "rev-vdW-DF2_prefactor_over_the_top_at_300_°C_per_s": "2.6e+12", "log10_rate_constant_per_s": {"rev-vdW-DF2": [7.0, 8.0, 8.6], "r²SCAN+rVV10": [6.5, 7.6, 8.3], "optB88-vdW": [7.3, 8.2, 8.9], "RPBE": [6.3, 7.4, 8.2], "range": [1.0, 0.8, 0.7], "range_without_RPBE": [0.8, 0.6, 0.6]}}}, "in_rev-vdW-DF2": {"apart": {"RuCl3*": "Ru to 2 Ru and 2 Si; Cl to 1 Ru (×2)", "RuCl2*": "Ru to 2 Ru and 2 Si; Cl to 1 Ru (×2)", "Cl*": "Cl to 2 Ru"}, "along_the_path": {"before": {"eV_against_the_top_on_the_structures_mesh": -0.03, "parting_Ru1–Cl2_Å": 2.61, "bonded": "Ru to 2 Ru and 2 Si; Cl to 1 Ru (×3)"}, "top": {"eV_against_the_top_on_the_structures_mesh": 0.0, "parting_Ru1–Cl2_Å": 3.47, "bonded": "Ru to 2 Ru and 2 Si; Cl to 1 Ru (×3)"}, "after": {"eV_against_the_top_on_the_structures_mesh": -0.13, "parting_Ru1–Cl2_Å": 4.29, "bonded": "Ru to 2 Ru and 2 Si; Cl to 2 Ru and 1 Si; Cl to 1 Ru (×2)"}}, "at_the_top": {"bonds_to_the_slab_Å": {"Ru1–Si(s)": [2.24, 2.38], "Ru1–Ru(s)": [2.78, 2.87], "Cl2–Ru(s)": [2.43], "Cl3–Ru(s)": [2.61], "Cl4–Ru(s)": [2.48]}, "own_bonds_Å": {"Ru1–Cl3": 2.36, "Ru1–Cl4": 2.33}, "bader_charge_e": -1.53, "bader_charges_e": {"Ru1": -0.16, "Cl2": -0.5, "Cl3": -0.45, "Cl4": -0.42}, "work_function_eV": {"clean": 5.14, "with_it": 5.55}, "d_band_centre_of_the_bonded_atoms_when_clean_eV": -1.33, "largest_move_of_a_slab_atom_Å": 0.23, "wavenumbers_cm-1": "6 49 74 81 91 143 153 179 206 246 263 306", "structure_Å": "Ru1 0.00 0.00 1.68; Cl2 3.11 1.44 2.23; Cl3 -0.55 2.20 2.33; Cl4 1.29 -1.80 2.40; Si(s) 0.90 0.86 -0.17; Si(s) -1.02 -1.48 0.13; Ru(s) -1.90 0.85 -0.16; Ru(s) 1.65 -1.60 -0.04; Ru(s) 3.36 0.89 -0.12; Ru(s) -0.17 3.21 -0.05"}}, "doubts": ["Some of these results are doubtful; see the notes after them."], "notes_on_the_results": {"doubts": ["On a rigid slab the saddle has no imaginary mode, so its lowest one is left out of the rates."]}, "run_times": ["a search for a fragment's poses with the learned potential PET-MAD (68 atoms): 524 s on 16 vCPUs (AMD EPYC).", "a search for a step's saddles with the learned potential PET-MAD (68 atoms): 1,090 s on 16 vCPUs (AMD EPYC).", "rev-vdW-DF2 search for a saddle and its ends in our DFT code, with the learned potential PET-MAD choosing the steps, 2 runs (68 atoms): 143 to 1,332 s each on 16 vCPUs (AMD EPYC).", "rev-vdW-DF2 relaxation of a slab in our DFT code (64 atoms): 22 s on 16 vCPUs (AMD EPYC).", "rev-vdW-DF2 single point on a slab in our DFT code, with a search for lower electronic states, 3 runs (64 to 68 atoms): 13 to 263 s each on 16 vCPUs (AMD EPYC).", "r²SCAN+rVV10 single point on a slab in our DFT code, with a search for lower electronic states, 2 runs (64 to 68 atoms): 57 to 87 s each on 16 vCPUs (AMD EPYC).", "optB88-vdW single point on a slab in our DFT code, with a search for lower electronic states, 2 runs (64 to 68 atoms): 25 to 34 s each on 16 vCPUs (AMD EPYC).", "RPBE single point on a slab in our DFT code, with a search for lower electronic states, 2 runs (64 to 68 atoms): 15 to 26 s each on 16 vCPUs (AMD EPYC).", "searches for saddles and their ends with a learned potential, and not DFT (68 atoms): 25 s on one shared H100.", "rev-vdW-DF2 force constants of an adsorbate by finite differences in our DFT code (68 atoms): 271 s on 16 vCPUs (AMD EPYC)."]}